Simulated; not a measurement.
{"formula": "Ni(NO3)2", "space_group": "R-3", "property": "electric field gradients and quadrupole couplings", "method": {"name": "r²SCAN+U (U = 2.4 eV on Ni)", "program": "our DFT code", "known_error": "In our tests on 74 crystals, none a known magnet or with a U, 83 quadrupole couplings lay typically 10% from the measured ones, but small ones can be far off, and in four salts with nearly degenerate d orbitals Fe's Mössbauer splittings were mostly 1.6 to 3 times too large."}, "notes": ["The gradients are for atoms at rest. Vzz is the tensor's principal value of largest size. A coupling is the size of eQVzz/h, for the isotope's tabulated quadrupole moment Q (Stone, IAEA, INDC(NDS)-0833, 2021). A site's number counts its element's sites in the structure's order.", "The gradients are those of the magnetic state, whose order, uneven filling of the orbitals or slight distortion can give a site a gradient or an asymmetry that the structure's symmetry forbids. Where it makes a site's atoms differ, the largest is given. An NQR line leaves out the hyperfine field of that order, which would split it.", "The remaining notes are on the crystal's structure and ground state.", "In our tests on oxides of divalent Mn or Ni, the gap in r²SCAN with a U was mostly too narrow, by up to 1.8 eV.", "r²SCAN+U can choose the wrong magnetic order, or give one to a crystal that really has none."], "caution": "Some of these results are doubtful; see the notes after them.", "values": {"sites": {"Ni1": {"Vzz_1e21_V_per_m2": -0.148, "asymmetry": 0.0, "isotope": "61Ni", "quadrupole_coupling_size_MHz": 0.581, "highest_NQR_line_MHz": 0.291}, "Ni2": {"Vzz_1e21_V_per_m2": -1.77, "asymmetry": 1.0, "isotope": "61Ni", "quadrupole_coupling_size_MHz": 6.94, "highest_NQR_line_MHz": 4.0}, "N1": {"Vzz_1e21_V_per_m2": -1.03, "asymmetry": 0.0, "Vzz_axis": "along c", "isotope": "14N", "quadrupole_coupling_size_MHz": 0.51, "highest_NQR_line_MHz": 0.382}, "N2": {"Vzz_1e21_V_per_m2": -1.11, "asymmetry": 0.15, "Vzz_axis": "at 83° to its shortest bond (to O)", "isotope": "14N", "quadrupole_coupling_size_MHz": 0.548, "highest_NQR_line_MHz": 0.431}, "O1": {"Vzz_1e21_V_per_m2": 21.6, "asymmetry": 0.68, "isotope": "17O", "quadrupole_coupling_size_MHz": 13.4, "highest_NQR_line_MHz": 3.73}, "O2": {"Vzz_1e21_V_per_m2": 21.5, "asymmetry": 0.61, "isotope": "17O", "quadrupole_coupling_size_MHz": 13.3, "highest_NQR_line_MHz": 3.76}, "O3": {"Vzz_1e21_V_per_m2": 21.7, "asymmetry": 0.63, "isotope": "17O", "quadrupole_coupling_size_MHz": 13.4, "highest_NQR_line_MHz": 3.77}, "O4": {"Vzz_1e21_V_per_m2": 21.5, "asymmetry": 0.59, "isotope": "17O", "quadrupole_coupling_size_MHz": 13.3, "highest_NQR_line_MHz": 3.77}}}, "structure": {"cell": {"a": 10.371, "c": 12.689}, "sites": [["Ni", "3a", 0, 0, 0], ["Ni", "9e", 0.5, 0, 0], ["N", "6c", 0, 0, 0.3334], ["N", "18f", 0.0449, 0.2758, 0.1162], ["O", "18f", 0.0109, 0.6368, 0.6207], ["O", "18f", 0.0063, 0.883, 0.6666], ["O", "18f", 0.0331, 0.6037, 0.1425], ["O", "18f", 0.068, 0.1686, 0.1125]], "relaxed_in": "r²SCAN+U (U = 2.4 eV on Ni)", "starting_structure": "a calculated one from the Open Quantum Materials Database"}, "ground_state": {"method": "r²SCAN+U", "program": "our DFT code", "energy_above_hull_meV_per_atom": 0, "magnetic_order": "ferromagnetic", "kind_of_order_is_decided_in_this_method": false}, "notes_on_the_results": {"notes": ["By Löwdin's projections, N1's p orbital along the axis of Vzz holds 1.15 electrons, and the two across it 0.97 each on average; N2's p orbital along the axis of Vzz holds 1.15 electrons, and the two across it 0.98 each on average. These counts move charge from anions to cations, so they compare only between sites with like neighbours, and to about 0.03 electron. In our tests an imbalance of under 0.2 electron followed the gradient poorly.", "The gradient at Ni1 and Ni2 is less sure than the known error says. In our repeats of gradients over 0.3 × 10²¹ V/m² that passed our other checks, our DFT code's and VASP's sizes differed by over a quarter at 17 of 48 sites of Ni and 12 of 44 of Ir, against 4% of all others.", "Where the asymmetry is near 1, Vzz's sign and axis say little.", "The remaining notes are on the crystal's structure and ground state.", "The magnetic order is undecided, since the lowest states are too close to rank with confidence.", "The gap depends on the order: in r²SCAN+U and on the same k-points, another state, with opposed spins and no net moment, has a gap that is 0.15 eV wider."]}, "run_times": {"this_property": ["Our DFT code, r²SCAN+U single point with electric field gradients (36 atoms, 128 k-points, spin-polarised): 52 s on 16 vCPUs (AMD EPYC).", "Our DFT code, r²SCAN+U single point (36 atoms, 128 k-points, spin-polarised): 54 s on 16 vCPUs (AMD EPYC).", "Together these used 28 vCPU-minutes."]}}